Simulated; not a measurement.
{"material": "amorphous SiO₂/largely crystalline HfO₂ with an oxide layer of 75% Tl and 25% Lu", "family": "dipole layers between amorphous silica and largely crystalline hafnia", "design": {"dopant": "Tl", "codopant": "Lu", "share": 25}, "added_cations_1e14_per_cm2": {"Lu": 1.81, "Tl": 5.44}, "method": "Learned potentials made this structure. NEP89 quenched the two films, and PET-MAD relaxed them, and then, with every mass set to 25 u, melted the middle of the stack at 5000 K, held it at 3200 K for 4.5 ps, cooled it to 1400 K in 9 ps and then to 100 K, and relaxed it. r²SCAN at 500 eV (PAW, Γ point, dipole correction) then relaxed it for up to 12 steps, towards 0.12 eV/Å. Atoms tagged 0 stayed where the potentials put them, and those tagged 2 moved as one body. The undoped stacks' and crystalline oxides' values were calculated beforehand in the DFT code, with the same PAW files. A threshold shift is the vacuum step of a blank, which is the same stack with a layer of HfO₂, less this stack's.", "check_against_measurements": "This method missed its check: for six elements, differences between mean shifts were 0.32 V off, where 0.25 was allowed and predicting no change gives 0.44. That supports a large change's direction, and not its size. The other quantities are unchecked. No measured shift was compared for Lu. No measured shift was compared for Tl.", "limits": "There is no silicon channel, gate metal or fixed charge, and the layer was put at the interface by hand. The potentials have no explicit long-range electrostatics. PET-MAD's energies favour large dipoles more than r²SCAN's do, so it probably exaggerates differences between layers. The slab's free faces can set its gap. The melt's height is fixed by an assumed volume for each oxide, which the added thickness mostly repeats.", "note": "This is one small glass. Its step scatters from glass to glass by 0.6 to 1.2 V, depending on the layer, so only the mean of many is a prediction. A state's shares are as the DFT code divides it among the atoms, and another division would give other shares.", "zero_of_the_shifts": "The blank only adds HfO₂ to HfO₂, which should shift nothing, yet its vacuum step lies 0.26 ± 0.05 V from that of the stack with no layer, for an unknown cause. So the zero of these shifts is unsure by about that much, and those from the blank were mostly more negative than the measured ones.", "threshold_shift_of_all_cells_V": {"mean": -0.872, "standard_error": 0.071, "cells": 125, "mean_from_the_stack_with_no_layer": -0.607}, "r2SCAN": {"vacuum_step_hafnia_less_silica_eV": -0.721, "slab_gap_eV": 3.365, "highest_filled_state_shares": {"O": 0.65, "Si": 0.01, "Hf": 0.02, "Tl": 0.31, "Lu": 0.01}, "lowest_empty_state_shares": {"O": 0.35, "Si": 0.03, "Hf": 0.09, "Tl": 0.53, "Lu": 0.0}, "threshold_shift_V": -1.109, "largest_force_left_eV_per_angstrom": 0.045, "dopants": {"Lu": {"effective_coordination_number": 4.6, "oxygen_bond_angstrom": 2.176, "share_of_its_oxygens_on_Si": 0.56, "share_of_its_oxygens_on_Hf": 0.44}, "Tl": {"effective_coordination_number": 3.1, "oxygen_bond_angstrom": 2.548, "share_of_its_oxygens_on_Si": 0.29, "share_of_its_oxygens_on_Hf": 0.71}}, "Si_O_Si_bridges": 46, "oxygens_on_one_Si": 4, "O_O_bonds": 0}, "structure_from_the_learned_potentials": {"cell_angstrom": [10.5, 10.5, 29.0], "elements": "O O Si O O Si O O O O Si Si O Si O O Si Si Si O Si O O O Si Si O O O O Si Si O O O O Si O O O O O Si O Si Si O Si O O O O Si O O O O O O O O Si O Si Si Si O O Si O O O O O Hf O O O O O O Hf Hf Hf Hf O Hf Hf O O O O O O O Hf O Hf O O O O O O Hf O Hf Hf O O Hf O Hf O O O O O Hf Hf Hf O O Hf O O O Hf O O O Hf Hf O O Hf O O O O Hf Hf O O O Tl Lu O Tl O O Tl O Tl Lu Tl Tl O", "tags": "10011100110111100111001010010100011010000001010000110001011001111111010121122121211112211111222221211221122211222122111111112222111221221211222211111111111111", "positions_angstrom": [[1.518, 7.188, 10.146], [4.109, 6.675, 7.37], [1.584, 4.051, 7.893], [9.478, 0.505, 11.699], [9.708, 6.287, 12.928], [1.114, 5.614, 10.454], [2.352, 7.379, 5.616], [8.678, 5.124, 7.51], [3.714, 1.643, 10.099], [8.136, 3.644, 9.421], [1.629, 8.667, 6.337], [10.252, 7.837, 12.952], [1.064, 2.143, 11.327], [1.7, 8.718, 9.548], [6.941, 9.83, 12.185], [1.655, 8.47, 7.963], [7.398, 9.168, 8.426], [2.519, 9.227, 13.07], [8.41, 9.779, 11.384], [3.463, 3.208, 12.113], [3.836, 0.393, 6.194], [2.869, 3.189, 7.425], [2.712, 9.027, 14.642], [0.127, 3.354, 7.728], [1.829, 3.334, 12.241], [7.943, 5.652, 6.146], [7.91, 9.407, 5.326], [0.766, 9.926, 10.207], [6.96, 10.434, 7.506], [1.406, 8.015, 12.645], [5.672, 6.67, 7.789], [6.789, 10.482, 5.885], [5.194, 10.15, 5.644], [3.147, 9.432, 9.719], [4.091, 9.441, 12.407], [5.534, 3.272, 6.551], [0.617, 0.56, 11.432], [0.074, 8.82, 5.849], [6.182, 8.06, 8.485], [6.534, 6.389, 6.458], [7.602, 4.289, 5.273], [2.514, 9.981, 5.943], [3.943, 3.288, 6.195], [5.408, 10.256, 10.122], [9.007, 8.393, 6.052], [5.402, 10.261, 11.764], [3.984, 0.674, 7.8], [2.973, 6.073, 6.364], [8.116, 2.613, 7.176], [3.692, 1.853, 5.441], [9.996, 5.457, 10.496], [1.754, 4.54, 9.42], [9.042, 3.619, 8.024], [3.614, 4.779, 5.541], [7.008, 1.477, 5.24], [7.502, 5.388, 11.159], [8.846, 6.849, 5.499], [1.598, 4.924, 11.848], [10.031, 8.387, 14.426], [8.65, 8.45, 7.65], [5.913, 5.393, 8.757], [4.038, 0.234, 9.351], [9.149, 3.929, 12.79], [9.032, 5.187, 11.817], [4.576, 2.482, 11.206], [6.809, 4.519, 9.926], [9.256, 8.49, 11.845], [5.683, 3.486, 10.561], [7.038, 2.917, 6.01], [8.021, 9.655, 9.828], [1.665, 5.462, 7.115], [5.278, 1.345, 12.183], [0.442, 6.02, 23.753], [9.114, 4.393, 18.032], [2.717, 4.426, 19.614], [8.083, 7.761, 21.744], [5.362, 0.766, 21.94], [1.133, 1.186, 18.597], [8.127, 2.509, 23.699], [4.025, 9.491, 20.116], [0.437, 2.52, 23.758], [5.33, 9.486, 18.529], [2.644, 7.742, 19.557], [0.03, 5.982, 18.228], [5.35, 6.071, 18.18], [0.435, 9.522, 23.76], [6.835, 4.26, 23.326], [7.936, 7.766, 19.6], [9.234, 9.544, 20.094], [6.417, 0.686, 18.025], [9.345, 7.794, 18.13], [6.74, 6.074, 19.718], [8.083, 4.258, 21.741], [8.127, 9.506, 23.705], [5.362, 4.265, 21.936], [1.585, 7.771, 23.33], [0.112, 0.768, 21.942], [2.718, 0.652, 19.637], [2.832, 7.777, 21.744], [6.645, 2.476, 19.831], [9.128, 0.71, 18.062], [8.082, 0.757, 21.746], [5.362, 7.768, 21.938], [9.219, 2.541, 20.004], [5.239, 2.504, 18.248], [0.11, 7.77, 21.944], [4.247, 2.516, 22.225], [6.833, 7.761, 23.329], [6.463, 4.192, 18.081], [3.958, 4.388, 18.057], [1.583, 0.77, 23.334], [8.132, 6.005, 23.699], [9.498, 2.515, 22.228], [6.586, 7.932, 17.958], [5.686, 2.514, 23.753], [2.878, 9.522, 23.704], [1.146, 3.982, 18.439], [3.716, 2.522, 19.957], [7.83, 4.285, 19.617], [0.032, 9.579, 18.422], [10.218, 2.573, 18.068], [1.524, 9.465, 19.807], [4.063, 7.809, 18.105], [7.817, 0.777, 19.619], [2.833, 4.268, 21.74], [2.883, 6.02, 23.694], [2.88, 2.523, 23.702], [9.5, 6.014, 22.227], [1.474, 6.08, 19.729], [9.252, 6.009, 20.058], [4.001, 6.047, 20.06], [9.496, 9.517, 22.231], [6.832, 0.76, 23.331], [6.723, 9.504, 19.962], [5.689, 6.014, 23.75], [4.25, 6.017, 22.222], [10.204, 2.643, 16.073], [0.112, 4.265, 21.942], [0.337, 5.889, 16.15], [1.324, 7.787, 17.911], [1.588, 4.268, 23.328], [4.246, 9.518, 22.229], [5.685, 9.513, 23.757], [2.833, 0.774, 21.747], [1.386, 3.247, 13.778], [3.654, 4.547, 15.452], [1.144, 8.025, 15.762], [5.615, 5.956, 16.207], [7.148, 4.098, 15.702], [3.94, 0.599, 18.062], [5.242, 2.612, 16.234], [7.052, 7.704, 15.43], [0.444, 9.889, 16.486], [8.99, 0.341, 15.363], [10.272, 4.262, 14.648], [2.026, 1.238, 15.66], [5.377, 0.545, 15.252], [1.629, 0.048, 12.632]]}, "structure_after_r2SCAN": {"cell_angstrom": [10.5, 10.5, 29.0], "elements": "O O Si O O Si O O O O Si Si O Si O O Si Si Si O Si O O O Si Si O O O O Si Si O O O O Si O O O O O Si O Si Si O Si O O O O Si O O O O O O O O Si O Si Si Si O O Si O O O O O Hf O O O O O O Hf Hf Hf Hf O Hf Hf O O O O O O O Hf O Hf O O O O O O Hf O Hf Hf O O Hf O Hf O O O O O Hf Hf Hf O O Hf O O O Hf O O O Hf Hf O O Hf O O O O Hf Hf O O O Tl Lu O Tl O O Tl O Tl Lu Tl Tl O", "tags": "10011100110111100111001010010100011010000001010000110001011001111111010121122121211112211111222221211221122211222122111111112222111221221211222211111111111111", "positions_angstrom": [[1.552, 7.244, 10.146], [4.109, 6.675, 7.37], [1.584, 4.051, 7.893], [9.512, 0.573, 11.636], [9.748, 6.401, 12.83], [1.137, 5.674, 10.412], [2.352, 7.379, 5.616], [8.678, 5.124, 7.51], [3.741, 1.677, 10.072], [8.144, 3.655, 9.422], [1.629, 8.667, 6.337], [10.26, 7.966, 12.844], [1.063, 2.241, 11.215], [1.716, 8.768, 9.534], [6.992, 9.893, 12.147], [1.655, 8.47, 7.963], [7.398, 9.168, 8.426], [2.563, 9.353, 12.998], [8.444, 9.85, 11.327], [3.463, 3.263, 12.058], [3.836, 0.393, 6.194], [2.869, 3.189, 7.425], [2.726, 9.245, 14.573], [0.127, 3.354, 7.728], [1.831, 3.396, 12.171], [7.943, 5.652, 6.146], [7.91, 9.407, 5.326], [0.79, 10.013, 10.122], [6.96, 10.434, 7.506], [1.43, 8.14, 12.618], [5.672, 6.67, 7.789], [6.789, 10.482, 5.885], [5.194, 10.15, 5.644], [3.172, 9.452, 9.712], [4.138, 9.495, 12.355], [5.534, 3.272, 6.551], [0.644, 0.653, 11.342], [0.074, 8.82, 5.849], [6.182, 8.06, 8.485], [6.534, 6.389, 6.458], [7.602, 4.289, 5.273], [2.514, 9.981, 5.943], [3.943, 3.288, 6.195], [5.44, 10.297, 10.097], [9.007, 8.393, 6.052], [5.449, 10.316, 11.738], [3.984, 0.674, 7.8], [2.973, 6.073, 6.364], [8.116, 2.613, 7.176], [3.692, 1.853, 5.441], [10.018, 5.539, 10.406], [1.775, 4.567, 9.408], [9.042, 3.619, 8.024], [3.614, 4.779, 5.541], [7.008, 1.477, 5.24], [7.523, 5.489, 11.086], [8.846, 6.849, 5.499], [1.604, 5.001, 11.815], [9.937, 8.613, 14.249], [8.65, 8.45, 7.65], [5.913, 5.393, 8.757], [4.059, 0.256, 9.352], [9.185, 4.039, 12.69], [9.056, 5.294, 11.728], [4.587, 2.526, 11.18], [6.824, 4.55, 9.917], [9.308, 8.537, 11.662], [5.707, 3.534, 10.571], [7.038, 2.917, 6.01], [8.024, 9.733, 9.783], [1.665, 5.462, 7.115], [5.306, 1.401, 12.148], [0.397, 6.489, 23.522], [9.069, 4.832, 17.82], [2.692, 4.884, 19.395], [8.037, 8.23, 21.514], [5.317, 1.235, 21.709], [1.101, 1.611, 18.352], [8.082, 2.978, 23.468], [3.99, 9.967, 19.882], [0.392, 2.989, 23.527], [5.292, 9.953, 18.293], [2.61, 8.203, 19.34], [-0.001, 6.4, 18.061], [5.303, 6.546, 17.955], [0.39, 9.992, 23.529], [6.789, 4.73, 23.095], [7.893, 8.232, 19.361], [9.194, 10.001, 19.863], [6.384, 1.164, 17.793], [9.302, 8.228, 17.901], [6.705, 6.547, 19.491], [8.037, 4.728, 21.51], [8.081, 9.975, 23.474], [5.316, 4.735, 21.705], [1.539, 8.24, 23.1], [0.067, 1.237, 21.711], [2.685, 1.115, 19.408], [2.787, 8.246, 21.513], [6.6, 2.946, 19.599], [9.087, 1.15, 17.85], [8.037, 1.227, 21.515], [5.316, 8.238, 21.707], [9.173, 2.992, 19.788], [5.205, 2.986, 18.022], [0.064, 8.24, 21.713], [4.201, 2.985, 21.994], [6.788, 8.23, 23.098], [6.415, 4.677, 17.863], [3.902, 4.857, 17.813], [1.537, 1.24, 23.103], [8.086, 6.474, 23.468], [9.452, 2.984, 21.997], [6.546, 8.398, 17.725], [5.64, 2.983, 23.522], [2.833, 9.991, 23.473], [1.097, 4.406, 18.29], [3.687, 2.987, 19.728], [7.782, 4.753, 19.393], [-0.008, 10.023, 18.209], [10.18, 3.008, 17.883], [1.494, 9.927, 19.58], [4.016, 8.281, 17.882], [7.768, 1.238, 19.393], [2.788, 4.738, 21.509], [2.838, 6.49, 23.464], [2.835, 2.993, 23.471], [9.454, 6.484, 21.996], [1.449, 6.528, 19.536], [9.213, 6.464, 19.837], [3.974, 6.512, 19.827], [9.45, 9.987, 22.0], [6.786, 1.23, 23.1], [6.677, 9.97, 19.729], [5.644, 6.483, 23.519], [4.205, 6.486, 21.991], [10.129, 3.006, 15.903], [0.066, 4.734, 21.711], [0.358, 6.232, 15.99], [1.27, 8.216, 17.736], [1.542, 4.737, 23.098], [4.2, 9.987, 21.998], [5.639, 9.983, 23.526], [2.787, 1.244, 21.516], [1.368, 3.307, 13.694], [3.628, 5.012, 15.222], [1.06, 8.354, 15.603], [5.529, 6.425, 15.979], [7.121, 4.613, 15.487], [3.904, 1.069, 17.83], [5.247, 3.1, 16.0], [7.001, 8.167, 15.187], [0.359, 10.273, 16.245], [8.935, 0.829, 15.197], [10.34, 4.556, 14.49], [2.075, 1.457, 15.512], [5.429, 1.002, 15.12], [1.7, 0.168, 12.503]]}, "run_times": ["melt and quench of 2 cells with the learned potential PET-MAD, 64 runs (158 atoms): 1,978 to 5,809 s each on 4 vCPUs (AMD EPYC, Intel Xeon).", "r²SCAN relaxation, 126 runs (158 atoms): 113 to 1,008 s each on 16 vCPUs (AMD EPYC, Intel Xeon).", "HSE06 single point, 3 runs (158 atoms): 393 to 486 s each on 16 vCPUs (AMD EPYC)."]}